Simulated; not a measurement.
{"property": "adsorption energy", "adsorbate": "NH2", "adsorbate_name": "amino radical", "adsorbate_formula": "H2N", "surface": "bare Nb(110)", "series": ["Adsorption of NHx on bare Nb(110), changing the number of H", "Adsorption of the radicals CH3, NH2, OH and F on bare Nb(110), changing the element", "Adsorption of NH2 on the close-packed faces of bare metals, changing the metal"], "definition": "The energy of the slab with one adsorbate, less those of the relaxed clean slab and the free adsorbate, so that a negative one means binding. It has no zero-point, thermal or spin–orbit term.", "method": "Plane-wave PAW DFT, with a dipole correction and Gaussian smearing of 0.2 eV, extrapolated to none. r²SCAN+rVV10 relaxed the slabs at a cutoff of 570 eV with a Γ-centred 3×3 mesh. rev-vdW-DF2, vdW-DF2 and RPBE each relaxed the lowest structure and its references again, with no search of its own (so a looser form may be lower in it) and with the slab scaled to its own lattice, at 510 eV (570 for vdW-DF2). The free adsorbate is in a box, at Γ with 0.01 eV of smearing. The DFT code's cutoffs are the middle of a smooth edge, and its single points have its search for lower electronic states. The slab's runs have no spin, and that with the adsorbate was tested for a magnetic state.", "slab": "The slab was cut from the bulk crystal, with 4 atomic layers. The lowest 2 are held at the bulk's places. Its cell has 64 Nb, and one adsorbate on one side, which is 0.81 per nm².", "search": "The learned potential PET-MAD with D3 and another learned potential proposed poses from 208 starts and 24 further moves. DFT took a few steps in 8 trials, and went on to relax 3. The search was for the whole molecule, and didn't look for its reactions, whose products may lie much lower. Starts were put in contact, so a barrier may lie between the gas and a structure here.", "known_errors": "Against 21 measured energies of atoms, CH₃, CO and NO on late transition metals, most at a higher coverage than ours, r²SCAN+rVV10 failed our check. It missed them by 0.55 eV on average (23% of their mean), always binding too strongly, and changes between like cases by 0.14 eV (38%). The other methods' errors in the energies were 20% in rev-vdW-DF2, 8% in vdW-DF2 and 8% in RPBE. For CO and NO alone r²SCAN+rVV10's error was 51%, and it put CO on another site on 4 of 5 metals where it is measured on top. Against the RPA on its own structures, on Cu, Ru, Mo and TiN, r²SCAN+rVV10 bound molecules more strongly by 0.42 eV on average (44%, in 38 cases), and atoms and radicals by 0.45 eV (12%, in 17). rev-vdW-DF2 did so by 21% and 13%. In 70 random cases, two searches that were at least as thorough as this one differed by over 0.05 eV in five (by up to 1.2 eV, or about 50%), and in a sixth only one of them found a minimum with the molecule whole. So a lower structure is missed in a few per cent or more. In 25 cases, 1.3 to 2 times the area moved the energy by 0.02 eV on average (1%), and 0.19 at most. On ten metallic faces two more held layers moved CO's and O's energies by 0.06 eV on average (2%), and by 0.13 at most.", "adsorption_energy_eV": {"r²SCAN+rVV10": -3.99, "rev-vdW-DF2": -3.92, "vdW-DF2": -3.43, "RPBE": -3.3}, "agreement": "The 4 functionals agree on the sign. They span 0.69 eV, or 17% of r²SCAN+rVV10's value.", "in_r²SCAN+rVV10": {"geometry": {"about": "A bond here is a distance within 0.4 Å of the sum of two covalent radii, or 0.3 Å with H.", "binding": "Its N is bonded to 3 Nb of the surface, in a hollow with no atom of the next layer beneath it.", "bonds_to_the_surface": {"adsorbate N (which had bonds to 2 H) to surface Nb": {"ang": [2.24, 2.25, 2.57], "bond_index_ICOBI": [0.47, 0.46, 0.13]}}, "height_of_its_lowest_N_over_the_outermost_Nb_ang": 1.55, "its_most_changed_bonds_free_and_adsorbed_ang": {"N–H": [[1.026, 1.023], [1.026, 1.028]]}, "angles_free_and_adsorbed_deg": {"at its bonded N": [[102.8], [101.8]]}, "largest_move_in_the_slab_but_for_H_ang": {"Nb": 0.12}, "shortest_distance_to_its_periodic_images_ang": 10.11}, "parts_of_the_energy_eV": {"straining_the_slab": 0.11, "straining_the_adsorbate": 0.01, "joining_the_two_in_those_shapes": -4.11}, "rVV10's_term_within_the_whole_eV": -0.16, "bader_charges_e": {"net_on_the_adsorbate's_atoms": -0.66, "at_its_closest_bonds_before_and_after": {"adsorbate N (which had bonds to 2 H)": [-0.67, -1.41], "surface Nb": [-0.11, 0.24]}}, "dipole_of_the_free_adsorbate_debye": 1.77, "work_function_clean_and_covered_eV": [4.67, 4.33], "d_band_centre_of_the_clean_site_from_the_fermi_level_eV": {"Nb": 0.98}, "moments_muB": {"free_adsorbate": 1.0, "clean_slab": 0.0, "slab_with_the_adsorbate": 0.0, "of_which_on_the_adsorbate_by_hirshfeld": 0.0}, "vibrations": {"about": "Harmonic and unscaled. The slab is fixed. Modes against the surface are rough, and those under 100 cm⁻¹ aren't listed.", "free_per_cm": [3455, 3361, 1531], "adsorbed_per_cm": [3397, 3305, 1546, 617, 410, 384, 328, 174, 109], "change_of_zero_point_energy_on_adsorption_eV": 0.12}, "other_relaxed_structures": [{"binding": "Its N is bonded to 2 Nb of the surface.", "closest_bonds": ["adsorbate N (which had bonds to 2 H) to surface Nb, 2.21 Å", "adsorbate N (which had bonds to 2 H) to surface Nb, 2.21 Å"], "energy_from_the_same_zero_eV": -3.82}], "structure": {"about": "In Å, from the slab's nearest atom, with z along the outward normal.", "cell_ang": [[11.411, 0.0, 0.0], [-3.804, 10.758, 0.0], [0.0, 0.0, 24.0]], "adsorbate": ["N -1.24 -1.15 1.47", "H -1.89 -0.65 2.10", "H -0.63 -1.63 2.14"], "nearest_atoms_of_the_slab": ["Nb 0.00 0.00 0.00", "Nb -1.92 -2.70 0.00", "Nb -2.92 0.03 -0.08", "Nb 1.06 -2.78 -0.13", "Nb -0.94 -1.37 -2.27", "Nb -0.94 2.66 -0.11", "Nb -4.74 -2.71 -0.10", "Nb -0.95 -5.39 -0.08", "Nb -3.83 2.68 -0.07", "Nb 2.86 -0.02 -0.08"]}}, "as_the_other_functionals_relaxed_it": {"rev-vdW-DF2": {"lattice_longer_by_percent": 0.0, "bond_from_its_N_to_Nb_ang": 2.25}, "vdW-DF2": {"lattice_longer_by_percent": 2.6, "binding": "Its N is bonded to 2 Nb of the surface.", "bond_from_its_N_to_Nb_ang": 2.3}, "RPBE": {"lattice_longer_by_percent": 1.1, "bond_from_its_N_to_Nb_ang": 2.27}}, "orbital_levels_from_the_vacuum_eV": {"about": "An empty level within 1.2 eV of the vacuum is left out.", "r²SCAN+rVV10": {"free_adsorbate": {"highest_filled": -7.51, "lowest_empty": -3.56}}}, "runs_below": "They are those on the slab with its adsorbate, and any that ran out of memory. The references' had like inputs, and are left out with their warnings. The first steps were stopped after six on purpose, which the DFT code can call a failure.", "run_times": ["relaxations with a learned potential, and not DFT (67 atoms): 17 s on one shared H100.", "search for poses with the learned potential PET-MAD-S 1.6.0 and D3 (67 atoms): 496 s on 16 vCPUs (AMD EPYC).", "r²SCAN+rVV10 first steps from several poses in the DFT code, 2 runs (67 atoms): 1,112 to 1,975 s each on 8 vCPUs (AMD EPYC, Intel Xeon).", "r²SCAN+rVV10 relaxation, 2 runs (67 atoms): 141 to 304 s each on 8 vCPUs (AMD EPYC).", "r²SCAN+rVV10 forces at displaced structures, for vibrations, in the DFT code (67 atoms): 1,690 s on 8 vCPUs (AMD EPYC).", "r²SCAN+rVV10 single point (67 atoms): 900 s on 16 vCPUs (AMD EPYC).", "r²SCAN+rVV10 single point (67 atoms): 394 s on 8 vCPUs (Intel Xeon).", "rev-vdW-DF2 relaxation (67 atoms): 275 s on 8 vCPUs (Intel Xeon).", "rev-vdW-DF2 single point (67 atoms): 107 s on 8 vCPUs (AMD EPYC).", "vdW-DF2 relaxation (67 atoms): 872 s on 8 vCPUs (AMD EPYC).", "vdW-DF2 single point (67 atoms): 536 s on 8 vCPUs (Intel Xeon).", "RPBE relaxation (67 atoms): 285 s on 8 vCPUs (Intel Xeon).", "RPBE single point (67 atoms): 86 s on 8 vCPUs (AMD EPYC)."]}